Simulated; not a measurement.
{"formula": "Ba5Y2Al2ZrO13", "space_group": "P6_3/mmc", "property": "orbital make-up of the electronic states", "method": {"name": "r²SCAN, with Löwdin's projections of the states", "program": "our DFT code", "known_error": "In our tests on 61 crystals, our DFT code and VASP agreed within 0.05 eV on a centre and 1 point on a share nine times in ten, but another choice of orbitals often changes a share by 10 to 60% of itself, and typically moves a centre by 0.1 eV, or by 0.3 for an early metal's d and 0.7 for a metal's p."}, "notes": ["Our DFT code projects the states on free atoms' orbitals, made orthogonal by Löwdin's method, and our own script averages over energy, so counts and shares are approximate.", "A shell's centre is the mean energy of the middle 80% of its filled states, over all its element's atoms, and its marks are the means around their 10% and 90% points. Its count includes its share of the bonds, so a formally empty shell has one too.", "What a shell has below the lowest energy that is counted, as in the 2s bands of N, O and F, is left out, so its count can be short.", "Energies are from the valence-band top, and states are counted down to −12 eV, or −17 for Ba 5p. A shell may have gaps between its marks, so its centre is a mean and needn't be a level. Weight in a distant band can pull a mark far out, and the centre too.", "The shares of the highest filled and the lowest empty state are means over any states that are degenerate with them. Those within 0.3 eV can differ, since a flatter band nearby can outweigh that state.", "The empty d shell of Ba is projected on for the shares, and not for the counts.", "The d shells of Ba and Y are wide enough to take in part of the neighbours' states, so their weight in the filled states can be too high.", "These states are calculated without spin–orbit coupling, which would split Ba 5p.", "The remaining notes are on the crystal's structure and ground state.", "The gap in r²SCAN is typically 20 to 30% too narrow, by our tests."], "caution": "Some of these results are doubtful; see the notes after them.", "structure": {"cell": {"a": 5.976, "c": 25.048}, "sites": [["Ba", "2c", "1/3", "2/3", 0.25], ["Ba", "4e", 0, 0, 0.137], ["Ba", "4f", "1/3", "2/3", 0.5412], ["Y", "4f", "1/3", "2/3", 0.104], ["Al", "4f", "1/3", "2/3", 0.6812], ["Zr", "2a", 0, 0, 0], ["O", "2d", "1/3", "2/3", 0.75], ["O", "12k", 0.1621, 0.3242, 0.05], ["O", "12k", 0.4943, 0.9886, 0.6585]], "relaxed_in": "r²SCAN", "starting_structure": "a calculated one from the Materials Project"}, "values": {"filled_shells": {"Ba 5p": {"electrons_per_atom": 5.9, "centre_eV": -11.16, "lower_mark_eV": -11.7, "upper_mark_eV": -10.7}, "Y 4d": {"electrons_per_atom": 1.3, "centre_eV": -2.21, "lower_mark_eV": -5.2, "upper_mark_eV": -1.1}, "Al 3p": {"electrons_per_atom": 0.8, "centre_eV": -2.67, "lower_mark_eV": -5.4, "upper_mark_eV": -1.4}, "Zr 4d": {"electrons_per_atom": 1.9, "centre_eV": -2.43, "lower_mark_eV": -3.9, "upper_mark_eV": -1.8}, "O 2p": {"electrons_per_atom": 5.2, "centre_eV": -1.54, "lower_mark_eV": -3.1, "upper_mark_eV": -0.4}}, "shares_within_0.3_eV_of_the_valence_band_top_percent": {"O 2p": 96, "Ba 5d": 2, "the rest": 2}, "shares_within_0.3_eV_of_the_conduction_band_bottom_percent": {"Ba 5d": 37, "O 2p": 8, "Al 3p": 2, "the rest": 53}, "shares_of_the_highest_filled_state_percent": {"O 2p": 99, "the rest": 1}, "shares_of_the_lowest_empty_state_percent": {"Ba 5d": 34, "O 2p": 5, "Al 3p": 1, "the rest": 59}}, "ground_state": {"method": "r²SCAN", "program": "our DFT code", "energy_above_hull_meV_per_atom": 15, "magnetic_order": "none"}, "notes_on_the_results": {"notes": ["The highest energy at which Ba 5p holds most of the states is −10.73 eV, and the next band begins 5.85 eV above that.", "The rest of the states lies in shells that aren't named, such as most elements' outer s, or in no orbital, as between the atoms. At the conduction-band bottom it is so large that the named shells are a poor description. Most metals' empty p shells aren't projected on, so their neighbours' counts and shares take in part of that weight."]}, "run_times": {"this_property": ["Our DFT code, r²SCAN single point with density of states, 2 runs (46 atoms, 75 k-points, 363-point k-mesh for the density of states): 76 to 80 s each on 16 vCPUs (AMD EPYC).", "Of these, the runs added for the analysis of the shells (methods run: r²SCAN) used 21 vCPU-minutes.", "Of these, the runs added for the analysis of the band edges (methods run: r²SCAN) used 20 vCPU-minutes.", "A calculation may also rest on runs that weren't added for it."]}}